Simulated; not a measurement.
{"formula": "C17H15CdNO6", "space_group": "C2/c", "property": "vacancy", "of": {"defect": "H vacancy", "site": ["H", "8f", 0.1355, 0.4135, 0.9135], "charge": 0}, "method": {"name": "r²SCAN+rVV10 supercell, relaxed in a fixed cell", "program": "dft", "known_error": "In 25 pure metals the vacancy's energy was 0.3 eV from the measured one on average and up to 1.1 eV off, and five vacancies other than O's in compounds with a gap were 0.2 to 1.1 eV too low; no alloy or metallic compound was checked, and of magnetic compounds only two oxides, whose O vacancies were 0.3 and 0.9 eV too high."}, "notes": ["It is in a supercell of 160 atoms that repeats every 10.1 Å.", "In the compound the chemical potential of H is at most its element's, and wherever it is lower, the vacancy costs less by as much.", "Only the neutral defect was calculated, though in a crystal with a gap a charged one may cost less.", "An element's sites are numbered in the order in which the structure lists them.", "The remaining notes are on the crystal's structure and ground state.", "The gap in r²SCAN+rVV10 is typically 20 to 30% too narrow, by our tests."], "structure": {"cell": {"a": 10.053, "b": 20.693, "c": 7.569, "beta": 107.81}, "sites": [["N", "4e", 0, 0.2457, 0.25], ["H", "4e", 0, 0.8518, 0.25], ["H", "8f", 0.0226, 0.256, 0.5958], ["H", "8f", 0.0243, 0.453, 0.5953], ["H", "8f", 0.1355, 0.4135, 0.9135], ["H", "8f", 0.1364, 0.2963, 0.9134], ["H", "8f", 0.2048, 0.0295, 0.2151], ["H", "8f", 0.2142, 0.2413, 0.3188], ["H", "8f", 0.2253, 0.1223, 0.3326], ["Cd", "4e", 0, 0.3556, 0.25], ["C", "4e", 0, 0.0396, 0.25], ["C", "4e", 0, 0.1105, 0.25], ["C", "4e", 0, 0.9041, 0.25], ["C", "8f", 0.0213, 0.4118, 0.8545], ["C", "8f", 0.0222, 0.2976, 0.8542], ["C", "8f", 0.1146, 0.0051, 0.2326], ["C", "8f", 0.1157, 0.0621, 0.7342], ["C", "8f", 0.12, 0.2124, 0.2893], ["C", "8f", 0.1244, 0.1458, 0.2925], ["C", "8f", 0.2428, 0.0969, 0.7223], ["O", "8f", 0.0298, 0.3545, 0.5799], ["O", "8f", 0.1619, 0.4363, 0.3128], ["O", "8f", 0.2464, 0.3433, 0.2469]], "relaxed_in": "r²SCAN+rVV10", "starting_structure": "a measured one from the Crystallography Open Database"}, "values": {"formation_energy_with_its_atom_put_in_its_element_eV": 2.06, "the_same_with_no_atom_moved_eV": 2.29, "element_as": "H₂ molecules", "change_of_net_moment_muB": 1.0}, "ground_state": {"method": "r²SCAN+rVV10", "program": "dft", "energy_above_hull_meV_per_atom": 193, "magnetic_order": "none"}, "notes_on_the_results": {"notes": ["Of the sites that DFT relaxed, the cheapest is H4.", "Relaxing moves the nearest atom, C, by 0.11 Å outwards.", "The crystal's gap in r²SCAN+rVV10 is 3.35 eV, and the vacancy leaves 1.0 electrons in it, about 1.3 eV above the valence band.", "A learned potential (PET-OMat) gave DFT its first guesses, and found no other low minimum by pushing the atoms around this vacancy. Also relaxed: H5, 0.02 eV higher (its largest move is H's 0.19 Å and its highest filled level lies about 1.3 eV above the valence band); H7, 0.53 eV higher (its largest move is H's 0.24 Å); H6, 0.59 eV higher (its largest move is H's 0.14 Å); H8, 0.62 eV higher; H1, 0.65 eV higher. H3 and H2 don't count, since on relaxing a neighbour moves into the vacancy."]}, "run_times": {"this_property": ["Choice of a supercell: 2 s on 16 vCPUs (AMD EPYC).", "The learned potential PET-OMat, relaxations of a supercell with a vacancy (159 atoms, 8 defect positions): 15 min on 16 vCPUs (AMD EPYC).", "r²SCAN+rVV10 relaxation in a fixed cell, 23 runs (5 k-points): from 44 s (160 atoms, 8 steps) to 96 s (159 atoms, spin-polarised, 7 steps) on 16 vCPUs (AMD EPYC), summing to 26 min.", "r²SCAN+rVV10 single point, 34 runs: from 8 s (80 atoms, 10 k-points) to 79 s (159 atoms, 12 k-points, spin-polarised) on 16 vCPUs (AMD EPYC), summing to 22 min.", "Together these used 17 vCPU-hours.", "Its runs, timed or not, include those on the perfect crystal, but not any shared ones behind its element's energy."]}}